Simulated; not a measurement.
{"formula": "HgNpCl3", "space_group": "P-1", "property": "orbital make-up of the electronic states", "method": {"name": "r²SCAN+rVV10, with Löwdin's projections of the states", "program": "our DFT code", "known_error": "In our tests on 61 crystals, our DFT code and VASP agreed within 0.05 eV on a centre and 1 point on a share nine times in ten, but another choice of orbitals often changes a share by 10 to 60% of itself, and typically moves a centre by 0.1 eV, or by 0.3 for an early metal's d and 0.7 for a metal's p."}, "notes": ["Our DFT code projects the states on free atoms' orbitals, made orthogonal by Löwdin's method, and our own script averages over energy, so counts and shares are approximate.", "A shell's centre is the mean energy of the middle 80% of its filled states, over all its element's atoms, and its marks are the means around their 10% and 90% points. Its count includes its share of the bonds, so a formally empty shell has one too.", "In reality the 5f states of Np are much changed by spin–orbit coupling and by correlation, which are left out, so their figures are only a rough guide.", "The shares of the highest filled and the lowest empty state are means over any states that are degenerate with them. Those within 0.3 eV can differ, since a flatter band nearby can outweigh that state.", "The rest of the states lies in shells that aren't named, such as most elements' outer s, or in no orbital, as between the atoms. Most metals' empty p shells aren't projected on, so their neighbours' counts and shares take in part of that weight.", "The d shell of Np is wide enough to take in part of the neighbours' states, so its weight in the filled states can be too high.", "These states are calculated without spin–orbit coupling, which would split Hg 5d.", "The remaining notes are on the crystal's structure and ground state.", "A partly filled 5f shell has several states in r²SCAN, and a calculation can end in one that is up to 0.1 eV per atom above the lowest, with another gap and another ranking of the magnetic orders.", "The ground state's moments on neptunium are the spins alone, without the orbital moments that spin–orbit coupling brings. The real moments on neptunium, and their order, may be quite different, or they may vanish.", "r²SCAN puts the filled 5f levels of neptunium too high and the empty ones too low, so the real gap may be much wider than r²SCAN's, as it was by 1.5 to 2 eV in our tests of three dioxides.", "With spin–orbit coupling a gap in r²SCAN+rVV10 is usually too narrow, so it needn't be nearer the real one than the gap without.", "r²SCAN+rVV10 can choose the wrong magnetic order, or give one to a crystal that really has none."], "caution": "The crystal's structure or ground state is in some doubt; see the notes after the results.", "structure": {"cell": {"a": 6.952, "b": 7.214, "c": 7.909, "alpha": 86.68, "beta": 124.12, "gamma": 112.12}, "sites": [["Hg", "2i", 0.2435, 0.4814, 0.0115], ["Np", "2i", 0.1497, 0.8113, 0.4644], ["Cl", "2i", 0.2315, 0.4616, 0.4992], ["Cl", "2i", 0.2319, 0.0504, 0.7727], ["Cl", "2i", 0.321, 0.0339, 0.249]], "relaxed_in": "r²SCAN+rVV10", "starting_structure": "a calculated one from the Alexandria database"}, "values": {"filled_shells": {"Hg 5d": {"electrons_per_atom": 10.0, "centre_eV": -5.7, "lower_mark_eV": -5.9, "upper_mark_eV": -5.4}, "Np 6d": {"electrons_per_atom": 1.7, "centre_eV": null, "lower_mark_eV": null, "upper_mark_eV": -2.7}, "Np 5f": {"electrons_per_atom": 4.2, "centre_eV": -0.2, "lower_mark_eV": -1.9, "upper_mark_eV": -0.1}, "Cl 3p": {"electrons_per_atom": 5.3, "centre_eV": -3.72, "lower_mark_eV": -4.8, "upper_mark_eV": -2.7}}, "shares_within_0.3_eV_of_the_valence_band_top_percent": {"Np 5f": 92, "Cl 3p": 5, "Np 6d": 1, "the rest": 2}, "shares_within_0.3_eV_of_the_conduction_band_bottom_percent": {"Np 5f": 91, "Np 6d": 4, "Cl 3p": 2, "the rest": 3}, "shares_of_the_highest_filled_state_percent": {"Np 5f": 79, "Cl 3p": 7, "Np 6d": 1, "the rest": 13}, "shares_of_the_lowest_empty_state_percent": {"Np 5f": 85, "Np 6d": 3, "Cl 3p": 1, "the rest": 10}}, "ground_state": {"method": "r²SCAN+rVV10", "program": "our DFT code", "energy_above_hull_meV_per_atom": 161, "magnetic_order": "antiferromagnetic"}, "notes_on_the_results": {"notes": ["Part of Np 6d lies far down, among the s bands, which pull its lower mark down to −15.7 eV, and can pull its centre too, which comes out at −5.65 eV, so neither is given as a value.", "Energies are from the valence-band top, and states are counted down to −12 eV, or −17 for Hg 5d, Np 6d and Cl 3p. A shell may have gaps between its marks, so its centre is a mean and needn't be a level. Weight in a distant band can pull a mark far out, and the centre too.", "The remaining notes are on the crystal's structure and ground state.", "The crystal's relaxation moved far from the starting structure.", "The crystal's strongest bonds, judged by their lengths, formed layers before its relaxation, and now form a three-dimensional network."]}, "run_times": {"this_property": ["Our DFT code, r²SCAN+rVV10 single point with density of states (20 atoms, 48 k-points, 336-point k-mesh for the density of states, spin-polarised): 34 min on 16 vCPUs (Intel Xeon)."]}}